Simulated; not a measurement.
{"formula": "C6H20I4N2O2Pb", "space_group": "P2_1/c", "property": "refractive index and optical absorption", "method": {"name": "r²SCAN+rVV10 by independent particles, moved to HSE06's gap, without excitons, local fields, phonons or spin–orbit coupling", "program": "dft", "known_error": "In our tests on 54 crystals with direct gaps over 1.2 eV, it missed the refractive index measured below the gap by 3% on average, while Abbe numbers were about a quarter too high, and absorption near the edge was often only half the measured."}, "notes": ["Local fields would lower the index and the absorption most for light polarised perpendicular to its layers. In our tests on four layered semiconductors, that index less the one within the layers was 0.2 to 0.6 too high, so a large birefringence may be half the real one, and a small one many times too small or of the wrong sign. If p, d or f levels of Pb and I form a band edge, spin–orbit coupling mixes them, which can shrink the spread between polarisations.", "The onsets share the error of HSE06's gap. In our tests on ten halides of Tl or Pb, HSE06 without spin–orbit coupling missed the measured gap by 0.3 eV on average, either way.", "If this is a halide perovskite, its gap with the coupling is far too narrow: in our tests by 0.5 eV with germanium, and in static cubic cells by 1.1 to 2.1 with tin and 1.5 with lead.", "Coordinates of k are in the reciprocal axes of the conventional cell.", "The remaining notes are on the crystal's structure and ground state.", "The gap in r²SCAN+rVV10 is typically 20 to 30% too narrow, by our tests.", "With spin–orbit coupling a gap in r²SCAN+rVV10 is usually too narrow, so it needn't be nearer the real one than the gap without."], "caution": "Some of these results are doubtful; see the notes after them.", "values": {"refractive_index_at_long_wavelengths": 2.01, "electronic_permittivity": 4.03, "refractive_index_at_589_nm": 2.16, "refractive_index_at_589_nm_by_polarisation": {"perpendicular to the bc plane": 2.08, "along c": 2.18, "along b": 2.21}, "birefringence_at_long_wavelengths": 0.046, "birefringence_at_589_nm": 0.123, "abbe_number": null, "onset_of_direct_absorption_at_1_per_μm_eV": 2.59, "onset_above_band_gap_eV": 0.03, "onset_of_direct_absorption_at_10_per_μm_eV": 3.09, "direct_absorption_at_589_nm_per_μm": 0, "efficiency_of_an_ideal_solar_cell_0.5_μm_thick_by_direct_absorption_percent": 10.7}, "structure": {"cell": {"a": 10.587, "b": 9.159, "c": 9.081, "beta": 94.34}, "sites": [["N", "4e", 0.2559, 0.0645, 0.6044], ["H", "4e", 0.2009, -0.0063, 0.6597], ["H", "4e", 0.1953, 0.5099, 0.8918], ["H", "4e", 0.2096, 0.1627, 0.5924], ["H", "4e", 0.2918, 0.7216, 0.0221], ["H", "4e", 0.3406, 0.0843, 0.6672], ["H", "4e", 0.3203, 0.7059, 0.7533], ["H", "4e", 0.3405, 0.0862, 0.4055], ["H", "4e", 0.436, 0.6268, 0.0608], ["H", "4e", 0.4404, 0.6936, 0.3553], ["H", "4e", 0.46, 0.5564, 0.6939], ["Pb", "2a", 0, 0, 0], ["C", "4e", 0.2848, 0.0038, 0.4581], ["C", "4e", 0.3549, 0.6396, 0.9796], ["C", "4e", 0.4, 0.6976, 0.8365], ["O", "4e", 0.4959, 0.6064, 0.7819], ["I", "4e", 0.0274, 0.7157, 0.2183], ["I", "4e", 0.2952, 0.0649, 0.0134]], "relaxed_in": "r²SCAN+rVV10", "starting_structure": "a measured one from the Crystallography Open Database"}, "ground_state": {"method": "r²SCAN+rVV10", "program": "dft", "energy_above_hull_meV_per_atom": 76, "magnetic_order": "none"}, "notes_on_the_results": {"notes": ["Every transition is moved up by 0.30 eV, which makes the least direct gap 2.56 eV, as in HSE06. That is also its band gap, to within 0.02 eV.", "The transition across r²SCAN+rVV10's least direct gap, at the zone-boundary point k = (0.5, 0, 0), is allowed: its Kane energy 2|p|²/m is 4.14 eV, as a mean over polarisations. That is summed over the 2 transitions within about 0.03 eV of the lowest.", "Some polarisation reaches 1 per μm at 2.57 eV, and at 3.19 eV all of them do, a spread of 0.62 eV. The first polarisation lies along c and the last along a, 88° apart.", "Up to 10 eV, the mean ε₂, smoothed by 0.1 eV, has peaks of 4.0 at 3.9 eV, 3.7 at 4.7 eV and 4.6 at 7.3 eV.", "The mean index rises by 0.2293 from 656 to 486 nm, for an Abbe number of 5.1, which doesn't count, since the crystal absorbs at or near those wavelengths.", "Sunlight (AM1.5G) offers 5.6 mA/cm² above the band gap of 2.55 eV, of which a film 500 nm thick on a mirror, with no reflection at its front, absorbs 5.2. With only the radiative loss of a perfect absorber with that gap, a film's efficiency would be 10.7%.", "Spin–orbit coupling, which is left out, narrows the least direct gap by 0.92 eV, and may move the onsets by as much. The absorption at 589 nm could then be much stronger. A solar cell's efficiency could be far from this one.", "The remaining notes are on the crystal's structure and ground state.", "The ground state's band edges weren't searched for again with spin–orbit coupling, so its gap with that may be too wide."]}, "run_times": {"this_property": ["HSE06 single point with band energies (70 atoms, 12 k-points, bands at 5 k-points): 44 s on 32 vCPUs (AMD EPYC).", "r²SCAN+rVV10 single point with independent-particle optics (70 atoms, 3×3×3 k-mesh, 342 bands, k·p interpolation between the k-points): 78 s on 16 vCPUs (AMD EPYC).", "r²SCAN+rVV10 single point with independent-particle optics (70 atoms, 3×3×3 k-mesh, 1 k-point for the optics, 96 empty bands): 45 s on 16 vCPUs (AMD EPYC).", "Together these used 56 vCPU-minutes."]}}